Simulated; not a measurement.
{"formula": "BaSbO(BO3)", "space_group": "Pnma", "property": "point defect", "of": {"defect": "O vacancy", "site": ["O", "4c", 0.4132, 0.25, 0.5802]}, "method": {"name": "r²SCAN supercell at one k-point, searched from several starting structures in PBEsol, corrected for its size, and set against HSE06's band edges", "program": "VASP 6.6.1, with our DFT code for the band edges and the permittivity, and pydefect 0.10.1 for the correction", "known_error": "Seven anion vacancies' levels were 0.6 eV from measured ones on average; formation energies were 0.5 eV off for Schottky and Frenkel pairs, nearly all in halides, and a like calculation of neutral oxygen vacancies was 0.8 eV off."}, "notes": ["The remaining notes are on the crystal's structure and ground state.", "The gap in r²SCAN is typically 20 to 30% too narrow, by our tests."], "caution": "Some of these results are doubtful; see the notes after them.", "structure": {"cell": {"a": 8.662, "b": 5.076, "c": 9.824}, "sites": [["Ba", "4c", 0.0063, 0.25, 0.1883], ["Sb", "4c", 0.1964, 0.25, 0.5523], ["B", "4c", 0.298, 0.25, 0.9511], ["O", "4c", 0.3036, 0.25, 0.0908], ["O", "4c", 0.4132, 0.25, 0.5802], ["O", "8d", 0.2061, 0.5101, 0.3856]], "relaxed_in": "r²SCAN", "starting_structure": "a guess, made by putting other elements into another crystal's structure, and relaxing or resizing it with learned potentials"}, "values": {"host_band_gap_eV": 4.83, "stable_charges": [2, 0], "further_charges_may_be_stable": true, "transition_levels": [{"charges": "+2/0", "above_valence_band_eV": 2.45, "below_conduction_band_eV": 2.38}], "formation_energy_with_fermi_level_at_valence_band_top_eV": {"+2": -3.6, "+1": -0.99, "0": 1.3}, "formation_energy_with_fermi_level_in_mid_gap_eV": 1.23, "growth_for_these_energies": {"favours_the_defect": "most", "chemical_potentials_from_elements_at_0_K_eV": {"O": -2.52}, "in_equilibrium_with": ["elemental Sb", "solid BaB₂O₄ from our own calculations", "solid Ba₃(BO₃)₂ from our own calculations"]}, "opposite_growth": {"chemical_potentials_from_elements_at_0_K_eV": {"O": -2.31}, "in_equilibrium_with": ["solid BaB₂O₄ from our own calculations", "solid BaSb₂O₆ from the Materials Project"], "adds_to_formation_energy_eV": 0.21}, "capture_of_a_carrier": {"charge_before": 1, "captures": "electron", "zero_phonon_line_eV": 2.54, "relaxation_energy_eV": 0.97, "mean_phonon_energy_meV": 62, "huang_rhys_factor": 15.8, "classical_barrier_to_nonradiative_capture_eV": 0.63, "emission_peak_if_radiative_eV": 1.57, "emission_width_at_300_K_eV": 0.63}}, "ground_state": {"method": "r²SCAN", "program": "our DFT code", "energy_above_hull_meV_per_atom": 0, "magnetic_order": "none"}, "notes_on_the_results": {"notes": ["Charges from +2 to 0 were calculated, in a supercell of 56 atoms whose images lie 10.0 Å apart. There, at one mean-value k-point, away from Γ, VASP relaxed eight defect structures with PBEsol, and then, with r²SCAN, the best at each charge that the defect held. A relaxation stops, often at its first step in the second functional, once it is predicted to gain under 4 meV more in the first or 8 meV in the second, and that gain is counted. One that runs out of steps may have up to 50 meV left. The size correction (after Kumagai and Oba) uses a static permittivity of 7 to over 200 by axis. Of three sites it is on the one that is lowest at a charge of +2, by 1.27 and 1.35 eV in PBEsol. Its other charges were started only there, and on another site its levels may differ.", "Aligned by the mean electrostatic potential, HSE06's valence-band top lies 0.50 eV below r²SCAN's, and its conduction-band bottom 0.27 eV above r²SCAN's, whose gap is 4.06 eV with the supercell's settings. These values leave out spin–orbit coupling, which narrows the ground state's gap by 0.02 eV. Unless it is said below, a deep level stays put while those edges move, so its depth changes by that edge's shift.", "The level (+2/0) takes more than one electron at once (negative U), and there the charge +1 lies 0.16 eV higher.", "At a charge of +2, one O atom nearby moves 1.7 Å, to lie between two empty sites, and then has 1 B at 1.40 Å and 1 Sb at 1.96 Å. At a charge of 0, its nearest Sb (at first 1.90 Å away) moves about 0.15 Å inwards.", "At a charge of +1 the defect can capture an electron from the conduction-band bottom, which frees 2.54 eV. The atoms then move, by 3.0 amu^½ Å in mass-weighted distance, and give 0.97 eV to phonons, so the emission peaks at 1.57 eV. Of that relaxation, 0.62 eV is the correction for the cell's size, mostly for the ions' polarisation beyond it. The motion and its forces are only those within the cell. By the forces that set off that motion, the phonons' mean energy is 62 meV, and so the Huang–Rhys factor is 16. That makes the band 0.58 eV wide at half its height in the cold, and 0.63 eV at 300 K. The two states' parabolas cross 0.63 eV up, which is the classical barrier to capture without light. Any error in HSE06's gap passes into these energies. This capture is at the level (+1/0), 2.29 eV above the valence-band top and 2.54 eV below the conduction-band bottom. That isn't among the levels above, since the state at a charge of +1 misses being stable by 0.16 eV where it comes nearest. In that state, with one unpaired electron and 69% of the atoms' spin on one Sb, its nearest Sb (at first 1.90 Å away) moves about 0.05 Å inwards. Stiff modes rule the phonons' mean energy, so the Huang–Rhys factor is a lower bound. The electron is taken from its band's edge, though by this method it first traps itself in this crystal, by 1.17 eV, which would lower the zero-phonon line by as much. In our tests in GaN, this method's emission peaks were 0.15 to 0.9 eV too low.", "No run was made at a negative charge, since the search stops where PBEsol shows no level of the defect's own for more electrons, so such a state isn't ruled out.", "O₂ is taken as no richer than at 1000 K and 1 bar, and all else is at 0 K. With the Fermi level less than 1.80 eV above the valence-band top its energy is below zero, so it would form until it had pushed the Fermi level back.", "Only the nearest neighbours are listed, so longer bonds may be left out. HSE06 often makes so wide a gap too narrow, by a few tenths of an eV or, in the widest, by over 2 eV, so levels may lie further from one edge or both than is given, and one just inside the true gap may be missed. The edges' error also passes into the formation energies of charged states, and of those with a shallow or localised carrier."]}, "run_times": {"this_property": ["Our DFT code, r²SCAN single point (28 atoms, 24 k-points): 21 s on 4 vCPUs (Intel Xeon).", "Our DFT code, HSE06 single point with band energies (28 atoms, 18 k-points, bands at 3 k-points): 99 s on 16 vCPUs (Intel Xeon).", "Our DFT code, r²SCAN single point with band energies (28 atoms, 54 k-points, bands at 4 k-points): 33 s on 4 vCPUs (Intel Xeon).", "Our DFT code, r²SCAN DFPT Γ-point phonons, permittivity and Born charges with their ground state (28 atoms, 24 k-points, further k-points of its own for the field's response): 96 s on 16 vCPUs (Intel Xeon).", "pydefect, finite-size charge corrections, 9 runs: 3 to 5 s each on 4 vCPUs, summing to 33 s.", "Its runs, timed or not, include those on the perfect crystal, and any on an element, but not those behind its hull of competing phases."]}}